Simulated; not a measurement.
{"formula": "TlTbS2", "space_group": "R-3m", "property": "phonon spectrum", "method": {"name": "harmonic phonons by finite displacements in r²SCAN+rVV10", "program": "Our DFT code for the forces and phonopy 4.13 for the interpolation, with our own scripts for the force constants and sums", "known_error": "In our tests of r²SCAN on insulators without moments, the highest optical frequency at Γ, without any longitudinal shift, was typically 1.3% from the measured one (91 crystals) and the entropy at 298 K 1.2% (62), with nine in ten within about 6 and 4%, but one soft polar mode was 30% too low."}, "notes": ["The force constants are from frozen waves at 8 distinct wavevectors, on a superlattice that is at least 16 Å across.", "The LO–TO splitting is from Born charges and ε∞ found by perturbation theory in our DFT code with r²SCAN.", "The optical frequencies at Γ are without the shift of the longitudinal modes.", "The sums over the modes are given whether or not the crystal survives to each temperature, and leave out anharmonicity and thermal expansion.", "The sums also lack the part of the 4f electrons that are held in the core.", "An instability between the calculated wavevectors could be missed, as could a weak one to a uniform strain.", "The Debye temperature is that of a Debye spectrum with the same mean frequency, and can lie far from the usual one, which rests on the sound waves.", "The dispersion's lines are in the reciprocal axes of the conventional cell, and run from Γ up to the wave that doubles the primitive cell. A point with * is interpolated, which is least sure for the lowest branches, and can make a real mode imaginary. At ζ = 0 the longitudinal modes have their shift for that direction.", "Wavevectors q are in the reciprocal axes of the conventional cell.", "The vibrations are calculated without spin–orbit coupling, which can shift them with such heavy atoms.", "Our tests of these vibrations against measurement had no crystal with a partly filled 4f shell in the core.", "The remaining notes are on the crystal's structure and ground state.", "Tb is calculated as trivalent, with its 4f electrons held in the core, so their moment and levels are left out. Its PAW file is pslibrary's, regenerated with an added f projector that was set by agreement with VASP.", "The gap in r²SCAN+rVV10 is typically 20 to 30% too narrow, by our tests.", "With spin–orbit coupling a gap in r²SCAN+rVV10 is usually too narrow, so it needn't be nearer the real one than the gap without.", "The ground state's values with spin–orbit coupling are our DFT code's without it, plus the changes that VASP finds in r²SCAN, since our DFT code can't add it with our PAW files that hold 4f electrons in the core."], "caution": "The crystal's structure or ground state is in some doubt; see the notes after the results.", "values": {"has_imaginary_modes": false, "highest_frequency_cm-1": 289, "optical_frequencies_at_gamma_cm-1": [45, 45, 75, 177, 177, 212, 220, 220, 276], "highest_longitudinal_frequency_at_gamma_cm-1": 289, "frequencies_at_zone_boundary_cm-1": {"q = (0, 0, 3/2)": [32, 32, 41, 41, 74, 75, 184, 184, 215, 215, 278, 288], "q = (0, 1/2, 1)": [36, 38, 47, 77, 83, 143, 193, 196, 215, 222, 223, 279], "q = (1/2, 0, 1/2)": [38, 39, 56, 78, 84, 141, 188, 202, 207, 227, 240, 272]}, "dispersion_cm-1": {"(ζ, 0, 0)": {"ζ = 0": [0, 0, 0, 45, 48, 75, 177, 212, 220, 220, 276, 283], "ζ = 3/8*": [38, 38, 53, 78, 80, 130, 198, 199, 209, 227, 234, 278], "ζ = 3/4": [31, 33, 45, 64, 75, 102, 186, 194, 218, 219, 247, 277], "ζ = 9/8*": [32, 33, 49, 50, 66, 80, 186, 199, 213, 216, 270, 281], "ζ = 3/2": [36, 38, 47, 77, 83, 143, 193, 196, 215, 222, 223, 279]}, "(ζ, ζ, 0)": {"ζ = 0": [0, 0, 0, 45, 48, 75, 177, 212, 220, 220, 276, 283], "ζ = 1/6*": [34, 37, 49, 75, 81, 109, 196, 203, 215, 224, 239, 281], "ζ = 1/4": [36, 43, 51, 74, 101, 132, 193, 210, 212, 227, 228, 273], "ζ = 1/3*": [35, 49, 49, 75, 125, 125, 195, 205, 211, 229, 238, 269], "ζ = 1/2": [36, 38, 47, 77, 83, 143, 193, 196, 215, 222, 223, 279]}, "(0, 0, ζ)": {"ζ = 0": [0, 0, 0, 45, 45, 108, 177, 177, 220, 220, 276, 289], "ζ = 3/8*": [12, 12, 20, 45, 45, 106, 178, 178, 219, 219, 276, 289], "ζ = 3/4*": [22, 22, 40, 44, 44, 99, 180, 180, 218, 218, 277, 289], "ζ = 9/8*": [29, 29, 42, 42, 58, 89, 183, 183, 216, 216, 277, 288], "ζ = 3/2": [32, 32, 41, 41, 74, 75, 184, 184, 215, 215, 278, 288]}}, "density_of_states": {"bin_width_cm-1": 20, "percent_of_modes": [0, 14, 12, 10, 6, 3, 5, 0, 0, 10, 17, 12, 2, 7, 2]}, "mean_frequency_cm-1": 145, "mean_frequency_by_element_cm-1": {"Tl": 44, "Tb": 108, "S": 215}, "debye_temperature_of_the_mean_frequency_K": 279, "widest_gap_cm-1": 34, "branch_groups": [{"branches": 6, "range_cm-1": [0, 143], "kinetic_energy_percent": {"Tl": 50, "Tb": 43}}, {"branches": 6, "range_cm-1": [177, 289], "kinetic_energy_percent": {"S": 92}}], "zero_point_energy_meV_per_atom": 27.0, "vibrational_free_energy_meV_per_atom": {"50 K": 25, "100 K": 19, "200 K": -7, "298 K": -43, "600 K": -199, "1000 K": -464}, "vibrational_entropy_J_per_K_mol_atoms": {"50 K": 7.9, "100 K": 17.3, "200 K": 31.1, "298 K": 40.3, "600 K": 57.2, "1000 K": 69.9}, "isochoric_heat_capacity_J_per_K_mol_atoms": {"50 K": 10.1, "100 K": 17.1, "200 K": 22.3, "298 K": 23.6, "600 K": 24.6, "1000 K": 24.8}, "isochoric_specific_heat_at_298_K_J_per_g_K": 0.221, "mean_on_site_force_constant_N_per_m": {"Tl": 27, "Tb": 134, "S": 91}, "rms_displacement_along_one_axis_at_298_K_Å": {"Tl": 0.148, "Tb": 0.088, "S": 0.094}, "rms_displacement_along_one_axis_at_0_K_Å": {"Tl": 0.045, "Tb": 0.035, "S": 0.052}, "rms_displacement_by_axis_at_298_K_Å": {"Tl": {"c": 0.154, "perpendicular to c": 0.144}, "Tb": {"c": 0.1, "perpendicular to c": 0.082}, "S": {"c": 0.097, "perpendicular to c": 0.093}}}, "structure": {"cell": {"a": 4.006, "c": 22.365}, "sites": [["Tl", "3a", 0, 0, 0], ["Tb", "3b", 0, 0, 0.5], ["S", "6c", 0, 0, 0.2337]], "relaxed_in": "r²SCAN+rVV10", "starting_structure": "a calculated one from the Materials Project"}, "ground_state": {"method": "r²SCAN+rVV10", "program": "our DFT code", "energy_above_hull_meV_per_atom": 0, "magnetic_order_without_4f_moments": "none"}, "notes_on_the_results": {"notes": ["The zone's boundary is listed only where a wave doubles the cell. The softest mode there has 100% of its kinetic energy on Tl, and moves the atoms mostly perpendicular to c. Tl moves furthest.", "The remaining notes are on the crystal's structure and ground state.", "The ground state's band edges weren't searched for again with spin–orbit coupling, so its gap with that may be too wide."]}, "run_times": {"this_property": ["Our DFT code, r²SCAN+rVV10 single point, 7 runs (4 atoms, 256 k-points): 11 to 21 s each on 4 vCPUs (AMD EPYC), summing to 2.2 min.", "Our DFT code, r²SCAN+rVV10 single point, 27 runs: from 10 s (8 atoms, 128 k-points) to 20 s (16 atoms, 64 k-points) on 16 vCPUs (AMD EPYC), summing to 6.6 min.", "Our DFT code, r²SCAN DFPT permittivity and Born charges with their ground state (4 atoms, 196 k-points, 256-point k-mesh for the field's response in a reduced basis, 1,920-point k-mesh for the sum of the electric susceptibility): 3.1 min on 4 vCPUs (AMD EPYC).", "phonopy, phonon spectrum and thermal properties from given force constants (4 atoms): 2 s on 4 vCPUs (AMD EPYC).", "phonopy, phonon density of states from given force constants (4 atoms): 2 s on 4 vCPUs (AMD EPYC).", "phonopy, phonon dispersion from given force constants (4 atoms): 2 s on 4 vCPUs (AMD EPYC).", "Together these used 2.1 vCPU-hours."]}}